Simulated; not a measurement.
{"formula": "CsTmZnTe3", "space_group": "Cmcm", "property": "relaxed structure and ground state", "method": {"name": "BEEF-vdW", "program": "VASP 6.6.1", "in_general": "The crystal is relaxed with density functional theory in VASP, a plane-wave PAW code, using BEEF-vdW, a nonlocal van der Waals functional that was trained on molecules, solids and surfaces, with spin. DFT starts from a learned potential's guess (PET-MAD or PET-OMat) where that lies near the starting structure, and from the starting structure too where the guess goes far. A few collinear magnetic orders are tried wherever a moment survives, and the relaxation keeps the starting symmetry unless such an order lowers it. All this is at 0 K, for perfectly ordered crystals, without zero-point energy, spin–orbit coupling or a Hubbard U. VASP gives the energies, forces and stresses, and our own optimiser moves the atoms and the cell, with the stress corrected for the finite cutoff.", "caveats": ["Holding 4f in the core can leave false steps in formation energy against La and Lu, which keep it in the valence. We haven't measured them in BEEF-vdW. A frozen 4f shell overstates the lanthanides' contraction. In our r²SCAN tests against measured cells, insulators' volumes were typically 2% too large with Pr or Nd and 1 to 2% too small with Dy to Tm, against 0.5% too large with Y, La or Lu.", "Spin–orbit coupling, which is left out, may narrow this gap. In our tests on 257 tellurides, pooled over methods from PBE and r²SCAN to hybrids and G₀W₀, it took 0.2 eV off the gap in the median, and up to 0.6.", "Our PAW files hold the 4f electrons of Tm in the core, as those of a trivalent ion, so its 4f moments and levels are left out unless a method treats that shell by name."]}, "notes": ["Tm is calculated as trivalent, with its 4f electrons held in the core, so their moment and levels are left out.", "Holding 4f in the core can leave false steps in formation energy against La and Lu, which keep it in the valence. We haven't measured them in BEEF-vdW. A frozen 4f shell overstates the lanthanides' contraction. In our r²SCAN tests against measured cells, insulators' volumes were typically 2% too large with Pr or Nd and 1 to 2% too small with Dy to Tm, against 0.5% too large with Y, La or Lu."], "structure": {"cell": {"a": 4.438, "b": 17.385, "c": 11.716}, "sites": [["Cs", "4c", 0, 0.2533, 0.25], ["Tm", "4a", 0, 0, 0], ["Zn", "4c", 0, 0.5378, 0.25], ["Te", "4c", 0, 0.9413, 0.25], ["Te", "8f", 0, 0.3823, 0.5549]], "relaxed_in": "BEEF-vdW", "starting_structure": "a measured one from the Crystallography Open Database", "before_relaxation": {"space_group": "Cmcm", "cell": {"a": 4.347, "b": 16.712, "c": 11.516}, "sites": [["Cs", "4c", 0, 0.2551, 0.25], ["Tm", "4a", 0, 0, 0], ["Zn", "4c", 0, 0.5396, 0.25], ["Te", "4c", 0, 0.9411, 0.25], ["Te", "8f", 0, 0.3784, 0.5545]]}}, "values": {"volume_Å3_per_atom": 37.67, "density_g_per_cm3": 5.51, "formation_energy_eV_per_atom": -1.1, "band_gap_eV": 1.46, "least_direct_gap_eV": 1.46, "magnetic_order_without_4f_moments": "none"}, "measured": ["Measured at 153 K: a = 4.347 Å, b = 16.712 Å and c = 11.516 Å (Yao et al., Inorganic Chemistry, 2004; COD 4312037). The relaxed volume is 8.1% larger. In the measured cell, the relaxed fractional coordinates put every atom within 0.07 Å of its measured place."], "notes_on_the_results": {"notes": ["Relaxed CsTmZnTe₃: space group Cmcm, 12 atoms in the primitive cell, 37.67 Å³ per atom, 5.51 g/cm³", "Neighbours: Cs has 8 Te (2 at 3.95, 4 at 3.96 and 2 at 4.22 Å). Tm has 6 Te (4 at 3.09 and 2 at 3.10 Å) [TmTe₆ octahedron]. Zn has 4 Te (2 at 2.67 and 2 at 2.78 Å) [ZnTe₄ tetrahedron, angles 106 to 117°]. Te1 has 2 Zn at 2.78 Å (106° apart), 2 Tm at 3.10 Å and 2 Cs at 3.95 Å. Te2 has 1 Zn at 2.67 Å, 2 Tm at 3.09 Å and 3 Cs (2 at 3.96 and 1 at 4.22 Å). The shortest Tm–Zn distance is 3.73 Å.", "Formation energy: −1.100 eV per atom, from bcc Cs (space group Im-3m), hcp Tm (space group P6_3/mmc), hcp Zn (space group P6_3/mmc) and trigonal Te (space group P3_121).", "Magnetism: no moments survive from a start with parallel spins. Tm's 4f moment is left out, since its 4f electrons are held in the core.", "Band gap (BEEF-vdW): 1.46 eV, direct, at Γ. Spin–orbit coupling, which is left out, may narrow this gap. In our tests on 257 tellurides, pooled over methods from PBE and r²SCAN to hybrids and G₀W₀, it took 0.2 eV off the gap in the median, and up to 0.6."]}, "run_times": {"this_calculation": ["VASP, BEEF-vdW single point (12 atoms, 12 k-points, spin-polarised, light settings): 71 s on 16 vCPUs (AMD EPYC).", "The learned potential PET-OMat, finite-difference Hessian to precondition DFT's relaxation, 2 runs (12 atoms): 11 s each on 4 vCPUs (AMD EPYC).", "VASP, BEEF-vdW relaxation, 2 runs (12 atoms): 2.8 min (12 k-points, 4 steps) and 8.9 min (81 k-points, 3 steps) on 16 vCPUs.", "VASP, BEEF-vdW single point with band energies (12 atoms, 24 k-points, bands at 52 k-points): 5.3 min on 16 vCPUs (AMD EPYC).", "Together these used 4.9 vCPU-hours."]}}